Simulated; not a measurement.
{"formula": "GaN", "crystal": "GaN", "space_group": "P6_3mc", "property": "how much a point defect lowers the lattice thermal conductivity", "of": {"defect": "Ir on Ga's site", "site": "2b (0.3333, 0.6667, 0)", "charge": 2, "unpaired_electrons": 0, "guest's_distance_from_that_site_in_r²SCAN_Å": 0.08, "masses_amu": {"Ir": 192.2, "Ga": 69.7}, "1e20_per_cm3_as_percent_of_the_atoms": 0.11}, "series": ["Defects on Ga's site in GaN, at a charge of +2, as scatterers of heat", "Ir on Ga's site in GaN, at each charge, as a scatterer of heat", "Ir on Ga's site in different crystals, at a charge of +2, as a scatterer of heat"], "method": {"programs": "VASP 6.6.1 for the forces, phono3py 4.13 for three-phonon scattering and the Boltzmann equation, FourPhonon 1.3 for four-phonon scattering, and our own scripts for the sum over the three lowest branches, isotope scattering (by Tamura's formula), relaxations, force constants and T-matrix", "steps": ["The defect's spin and starting structure were taken from a separate search of ours in VASP, among several structures. By that search's energies in r²SCAN, set against HSE06's band edges, this is its stable charge for Fermi levels from 0 to 1.44 eV above the valence-band top, in a gap of 3.21 eV.", "It was relaxed in r²SCAN in supercells of 72 and 192 sites, and from r²SCAN's structure in HSE06 and in PBEsol in 72, each at that method's own lattice constants, in a uniform background charge. Since one k-point can distort a defect in the small supercell, r²SCAN relaxed it there with 3 symmetric ones, and the force that one alone then leaves was taken out of the other two methods' relaxations. Its distances and stretching constants are given for the large supercell in r²SCAN, and for the small one in the other two.", "In each of those, force constants were calculated for the guest and its first neighbours, and for any far-moved or spin-bearing atoms and their neighbours, by moves of ±0.02 Å, with symmetry used for equivalent atoms. In r²SCAN's small supercell that was done for the nearest 18 atoms, out to about the second neighbours, and every method takes the outer ones' part from there. HSE06 and PBEsol take the change from the small supercell to the large one from r²SCAN. Further out, to about 9 Å, the change in the force constants comes from the defect's strain and the pure crystal's third-order constants.", "Each phonon's rate of scattering is the T-matrix's, which holds to all orders for one defect in an endless crystal (after Mingo and others, 2010). It's averaged over the defect's orientations, multiplied by the concentration, and added to the phonon's other rates. A rate that is given for a frequency is a weighted mean over the phonons within about 12% of it, each scaled to it as the fourth power (or within about 20% and as the square, for the pure crystal's). So near a sharp resonance it can be far from the rate at that very frequency. Mass and bonds interfere, so their separate parts don't add up to the whole. A resonance here is a frequency at which one scattering channel's phase shift rises through an odd multiple of π/2, where that channel scatters as strongly as it can. It may be sharp or very broad, and is counted only if the shift goes on by at least 0.1π before it falls back. The shifts are found with the crystal's spectrum smoothed over about 0.2% of its highest frequency, so a resonance that needs a sharper feature of that spectrum, such as a flat band's edge, isn't counted. In 200 tests on coarser grids of frequencies and wavevectors, 96% gave the same result within 3%. In the others the lowest resonance moved by up to 60%, or was found on only one grid.", "The pure crystal was relaxed in each method, at 0 K and with no thermal expansion. HSE06's was relaxed in r²SCAN with the hybrid's change in the forces and stress added, as found in a supercell of 72 atoms.", "Its harmonic force constants come from moving each atom by ±0.02 Å, in r²SCAN in a supercell of 192 atoms. HSE06's and PBEsol's are those, plus the method's own difference from r²SCAN in 72 atoms. Each supercell has one k-point, away from Γ, and a cutoff of 420 eV. The dipoles' long-range part has VASP's Born charges in PBEsol, and the electronic permittivity in r²SCAN from our DFT code. It's multiplied by 1.05 in HSE06 and 0.91 in PBEsol, as fitted to their distant force constants.", "Its third- and fourth-order constants were fitted to the forces in small, randomly shaken supercells, in r²SCAN and in PBEsol. HSE06 has no fit of its own. It takes r²SCAN's, with the third order multiplied by 0.99, the ratio of the two methods' cubic forces in one shaken supercell.", "The conductivity is the lattice's alone, with three-phonon, four-phonon and natural isotope scattering, and is a mean over directions unless one is named. Relaxation times were summed over a mesh of 10,935 wavevectors, except in the three lowest branches, which our own script summed over 6,000 distinct ones that crowd towards Γ. There the three- and four-phonon rates are interpolated, with the three-phonon ones near Γ calculated on meshes two and four times as fine. For longer waves than were calculated, both are taken to fall as the square of the frequency. What the full solution of the Boltzmann equation adds to the relaxation times' result was taken from a mesh of 2,025 wavevectors, and the tunnelling between branches was added."], "known_error": "This method missed our pass mark against measurements at 300 K. For 11 impurities that give few free carriers, r²SCAN's added thermal resistivity is typically off by a factor of 1.6, either way, where the mark was 1.5. The worst three are off by 2.5 to 3, and the conductivity itself typically by 22%. Of 21 pairs of their samples that differ clearly, 15 are in the right order. A twelfth impurity gave no result. It's much worse for dopants that give free carriers. For five in Si, 3C-SiC and GaN, the measured added resistivity is typically four times r²SCAN's, and can be far more, probably because the carriers' own scattering is left out. So these values aren't those of a crystal with that many free carriers. The change in the force constants is cut off beyond the nearest atoms, in every method alike. Against r²SCAN's own forces for a frozen sound wave, on ten dopants, that put the bonds' part of the scattering off by about 10% in the middle of the acoustic band, and by a typical factor of 1.5 (2.7 at worst) at the lowest frequencies tested, either way. Against published calculations of 12 defects, r²SCAN's added resistivity is within 40% for nine. For three shallow dopants it's about two to four times smaller than theirs, which we haven't explained."}, "results": {"r²SCAN": {"mean_conductivity_at_300_K_without_free_carriers_W_per_m_K": {"pure": 236, "1e17 per cm³": 235, "1e18 per cm³": 225, "1e19 per cm³": 175, "1e20 per cm³": 82.3, "1e21 per cm³": 27.3}, "defects_per_cm3_that_lower_it_by": {"a tenth": 2.4e+18, "half": 4.1e+19}, "with_1e20_defects_per_cm3": {"fall_at_300_K_percent": 65, "added_thermal_resistivity_at_300_K_m_K_per_kW": 7.9, "conductivity_at_300_K_with_part_of_the_scattering_W_per_m_K": {"the change of mass alone": 108, "the change of the bonds alone": 142}, "other_conductivities_W_per_m_K": {"across c, at 300 K": {"pure": 234, "with_defects": 82.3}, "along c, at 300 K": {"pure": 241, "with_defects": 82.5}, "at 200 K": {"pure": 388, "with_defects": 111}, "at 400 K": {"pure": 169, "with_defects": 67.5}, "at 600 K": {"pure": 106, "with_defects": 51.1}, "with boundaries that limit free paths to 20 nm, at 300 K": {"pure": 21.3, "with_defects": 15.2}, "with boundaries that limit free paths to 100 nm, at 300 K": {"pure": 61.5, "with_defects": 29.9}, "with boundaries that limit free paths to 1000 nm, at 300 K": {"pure": 147, "with_defects": 48.1}}, "below_which_half_of_the_heat_is_carried_by_relaxation_times_at_300_K": {"frequency_THz": {"pure": 3.5}, "free_path_nm": {"pure": 350}}, "mean_scattering_rates_of_phonons_at_300_K_per_ns": {"1 THz": {"by_the_defects": 0.23, "by_their_mass_alone": 0.16, "by_their_bonds_alone": 0.031, "in_the_pure_crystal": 1.3}, "1.5 THz": {"by_the_defects": 1.9, "by_their_mass_alone": 1.0, "by_their_bonds_alone": 0.19, "in_the_pure_crystal": 2.2}, "2 THz": {"by_the_defects": 16, "by_their_mass_alone": 4.7, "by_their_bonds_alone": 0.72, "in_the_pure_crystal": 3.9}, "3 THz": {"by_the_defects": 180, "by_their_mass_alone": 95, "by_their_bonds_alone": 9.9, "in_the_pure_crystal": 12}, "4 THz": {"by_the_defects": 48, "by_their_mass_alone": 77, "by_their_bonds_alone": 69, "in_the_pure_crystal": 30}, "6 THz": {"by_the_defects": 62, "by_their_mass_alone": 33, "by_their_bonds_alone": 47, "in_the_pure_crystal": 27}}}, "lowest_resonance": {"frequency_THz": 2.5}, "the_guest's_neighbours": [{"to": "3 N", "distance_Å": 1.94, "stretching_constant_eV_per_Å2": 12.6}, {"to": "1 N", "distance_Å": 1.98, "stretching_constant_eV_per_Å2": 10.7}], "Ga's_neighbours_in_the_pure_crystal": [{"to": "4 N", "distance_Å": 1.95, "stretching_constant_eV_per_Å2": 8.2}], "principal_stiffnesses_against_moving_that_atom_alone_eV_per_Å2": {"Ir": [19.4, 23.2, 23.2], "Ga in the pure crystal": [18.7, 19.2, 19.2]}}, "HSE06": {"mean_conductivity_at_300_K_without_free_carriers_W_per_m_K": {"pure": 234, "1e17 per cm³": 233, "1e18 per cm³": 224, "1e19 per cm³": 176, "1e20 per cm³": 84.5, "1e21 per cm³": 28.8}, "defects_per_cm3_that_lower_it_by": {"a tenth": 2.5e+18, "half": 4.4e+19}, "with_1e20_defects_per_cm3": {"fall_at_300_K_percent": 64, "added_thermal_resistivity_at_300_K_m_K_per_kW": 7.6, "conductivity_at_300_K_with_part_of_the_scattering_W_per_m_K": {"the change of mass alone": 110, "the change of the bonds alone": 145}, "other_conductivities_W_per_m_K": {"across c, at 300 K": {"pure": 235, "with_defects": 85.3}, "along c, at 300 K": {"pure": 234, "with_defects": 82.9}, "at 200 K": {"pure": 390, "with_defects": 115}, "at 400 K": {"pure": 167, "with_defects": 68.8}, "at 600 K": {"pure": 104, "with_defects": 51.4}, "with boundaries that limit free paths to 20 nm, at 300 K": {"pure": 21.5, "with_defects": 15.3}, "with boundaries that limit free paths to 100 nm, at 300 K": {"pure": 60.9, "with_defects": 29.6}, "with boundaries that limit free paths to 1000 nm, at 300 K": {"pure": 144, "with_defects": 47.7}}, "below_which_half_of_the_heat_is_carried_by_relaxation_times_at_300_K": {"frequency_THz": {"pure": 3.4}, "free_path_nm": {"pure": 370}}, "mean_scattering_rates_of_phonons_at_300_K_per_ns": {"1 THz": {"by_the_defects": 0.21, "by_their_mass_alone": 0.15, "by_their_bonds_alone": 0.031, "in_the_pure_crystal": 1.2}, "1.5 THz": {"by_the_defects": 1.7, "by_their_mass_alone": 0.97, "by_their_bonds_alone": 0.18, "in_the_pure_crystal": 2.1}, "2 THz": {"by_the_defects": 13, "by_their_mass_alone": 4.4, "by_their_bonds_alone": 0.71, "in_the_pure_crystal": 3.9}, "3 THz": {"by_the_defects": 200, "by_their_mass_alone": 86, "by_their_bonds_alone": 8.8, "in_the_pure_crystal": 12}, "4 THz": {"by_the_defects": 52, "by_their_mass_alone": 86, "by_their_bonds_alone": 66, "in_the_pure_crystal": 30}, "6 THz": {"by_the_defects": 64, "by_their_mass_alone": 34, "by_their_bonds_alone": 50, "in_the_pure_crystal": 29}}}, "lowest_resonance": {"frequency_THz": 2.5}, "the_guest's_neighbours": [{"to": "3 N", "distance_Å": 1.93, "stretching_constant_eV_per_Å2": 13.6}, {"to": "1 N", "distance_Å": 1.97, "stretching_constant_eV_per_Å2": 11.8}], "Ga's_neighbours_in_the_pure_crystal": [{"to": "3 N", "distance_Å": 1.94, "stretching_constant_eV_per_Å2": 8.1}, {"to": "1 N", "distance_Å": 1.95, "stretching_constant_eV_per_Å2": 7.6}], "principal_stiffnesses_against_moving_that_atom_alone_eV_per_Å2": {"Ir": [20.9, 25.4, 25.4], "Ga in the pure crystal": [18.4, 19.4, 19.4]}}, "PBEsol": {"mean_conductivity_at_300_K_without_free_carriers_W_per_m_K": {"pure": 221, "1e17 per cm³": 220, "1e18 per cm³": 210, "1e19 per cm³": 165, "1e20 per cm³": 78.3, "1e21 per cm³": 26.2}, "defects_per_cm3_that_lower_it_by": {"a tenth": 2.4e+18, "half": 4.3e+19}, "with_1e20_defects_per_cm3": {"fall_at_300_K_percent": 65, "added_thermal_resistivity_at_300_K_m_K_per_kW": 8.2, "conductivity_at_300_K_with_part_of_the_scattering_W_per_m_K": {"the change of mass alone": 104, "the change of the bonds alone": 130}, "other_conductivities_W_per_m_K": {"across c, at 300 K": {"pure": 220, "with_defects": 78.4}, "along c, at 300 K": {"pure": 223, "with_defects": 77.9}, "at 200 K": {"pure": 367, "with_defects": 106}, "at 400 K": {"pure": 157, "with_defects": 63.9}, "at 600 K": {"pure": 97.0, "with_defects": 47.9}, "with boundaries that limit free paths to 20 nm, at 300 K": {"pure": 20.6, "with_defects": 14.7}, "with boundaries that limit free paths to 100 nm, at 300 K": {"pure": 58.6, "with_defects": 28.6}, "with boundaries that limit free paths to 1000 nm, at 300 K": {"pure": 138, "with_defects": 45.8}}, "below_which_half_of_the_heat_is_carried_by_relaxation_times_at_300_K": {"frequency_THz": {"pure": 3.4}, "free_path_nm": {"pure": 350}}, "mean_scattering_rates_of_phonons_at_300_K_per_ns": {"1 THz": {"by_the_defects": 0.26, "by_their_mass_alone": 0.17, "by_their_bonds_alone": 0.039, "in_the_pure_crystal": 1.3}, "1.5 THz": {"by_the_defects": 2.3, "by_their_mass_alone": 1.1, "by_their_bonds_alone": 0.24, "in_the_pure_crystal": 2.4}, "2 THz": {"by_the_defects": 28, "by_their_mass_alone": 5.3, "by_their_bonds_alone": 0.97, "in_the_pure_crystal": 4.1}, "3 THz": {"by_the_defects": 120, "by_their_mass_alone": 110, "by_their_bonds_alone": 21, "in_the_pure_crystal": 13}, "4 THz": {"by_the_defects": 46, "by_their_mass_alone": 61, "by_their_bonds_alone": 71, "in_the_pure_crystal": 33}, "6 THz": {"by_the_defects": 64, "by_their_mass_alone": 31, "by_their_bonds_alone": 48, "in_the_pure_crystal": 29}}}, "lowest_resonance": {"frequency_THz": 2.4}, "the_guest's_neighbours": [{"to": "3 N", "distance_Å": 1.93, "stretching_constant_eV_per_Å2": 13.0}, {"to": "1 N", "distance_Å": 1.97, "stretching_constant_eV_per_Å2": 11.4}], "Ga's_neighbours_in_the_pure_crystal": [{"to": "4 N", "distance_Å": 1.95, "stretching_constant_eV_per_Å2": 7.9}], "principal_stiffnesses_against_moving_that_atom_alone_eV_per_Å2": {"Ir": [19.4, 23.2, 23.2], "Ga in the pure crystal": [17.7, 18.4, 18.4]}}}, "agreement": "At 300 K, 1e20 of these defects per cm³ lower the mean conductivity by 65% in r²SCAN, 64% in HSE06 and 65% in PBEsol. So the methods agree closely on the added resistivity, whose largest value is 1.09 times the smallest. Beside that of the Ga that it replaces, the guest's mean stiffness is 15% higher in r²SCAN, 25% higher in HSE06 and 21% higher in PBEsol. In every method the change of mass alone scatters more than that of the bonds. The lowest resonance is at 2.5 THz in r²SCAN, 2.5 THz in HSE06 and 2.4 THz in PBEsol.", "structure": {"host": {"cell_in_Å": {"r²SCAN": {"a": 3.189, "c": 5.193}, "HSE06": {"a": 3.184, "c": 5.18}, "PBEsol": {"a": 3.181, "c": 5.182}}, "sites_in_r²SCAN": [["Ga", "2b", 0.3333, 0.6667, 0.0], ["N", "2b", 0.3333, 0.6667, 0.3768]], "starting_structure": "a calculated one from the Materials Project"}, "the_guest's_place_in_r²SCAN_as_fractions_of_the_cell": [0.33, 0.665, 0.985], "nearby_atoms_in_r²SCAN_in_Å_from_the_guest_with_x_along_a_and_y_in_the_plane_of_a_and_b": [["Ir", 0.0, 0.0, 0.0], ["N", 1.61, -0.92, -0.57], ["N", 0.01, 1.86, -0.57], ["N", -1.6, -0.92, -0.57], ["N", 0.01, 0.0, 1.98], ["N", 0.0, 0.0, -3.14], ["Ga", -1.61, -0.93, -2.6], ["Ga", 1.62, -0.93, -2.59], ["Ga", 0.01, 1.87, -2.59], ["Ga", -1.64, 2.81, 0.1], ["Ga", 1.61, -2.83, 0.1], ["Ga", -3.25, 0.04, 0.11], ["Ga", -1.59, -2.83, 0.1], ["Ga", 3.26, 0.04, 0.11], ["Ga", 1.66, 2.8, 0.1], ["Ga", -1.63, -0.94, 2.69], ["Ga", 1.64, -0.94, 2.69], ["Ga", 0.01, 1.89, 2.69]]}, "notes": {"on all the methods": ["These values are for this defect alone, spread at random, with no clusters or precipitates. The higher concentrations may be far more than the crystal can dissolve.", "A charged defect comes with free carriers or with other defects that balance its charge, and their own scattering is left out, as is any heat that carriers conduct. For a shallow dopant, the free carriers can scatter more than the dopant does.", "The charge's pull on the ions is included only within the supercell. In 16 tests in r²SCAN, carrying it on to 11 Å by Coulomb's law typically raised the added resistivity by about 10% (from −4 to +21%), so it's probably a little low here, unless other charges screen that pull. The rates at the lowest frequencies typically rose by half, and at most nearly threefold, while some others fell. In 56 more tests it moved the lowest resonance by over 10% in about a tenth, and at most by a factor of two.", "Spin–orbit coupling is left out.", "In r²SCAN, the added resistivity at 1e20 per cm³ changes by 1.8% without the finest mesh of wavevectors, by relaxation times, and by 4.7% if the second neighbours' own force constants come from the strain alone.", "In the small supercell, one k-point leaves a force of up to 0.14 eV/Å in r²SCAN on the structure that was relaxed with several. So the defect feels its periodic images strongly there, and the other methods' differences from r²SCAN are less sure.", "The pure crystal's own force constants and scattering rates were calculated once beforehand, in 599 core-hours, which the runs below leave out.", "VASP prints its BRMIX warning once in a charged cell's first, rough run, since that starts from neutral atoms' density. That one is harmless."]}, "run_times": ["r²SCAN relaxation in VASP, 4 runs (72 to 192 atoms): 506 to 3,292 s each on 32 vCPUs (AMD EPYC).", "r²SCAN relaxation in VASP (72 atoms): 145 s on 16 vCPUs (Intel Xeon).", "r²SCAN force constants in VASP, 2 runs (72 atoms): 1,593 to 2,144 s each on 16 vCPUs (AMD EPYC, Intel Xeon).", "the change in the force constants, and the supercell's stability, 4 runs: 2 s each on 4 vCPUs (AMD EPYC, Intel Xeon).", "r²SCAN force constants in VASP, 3 runs (192 atoms): 3,494 to 4,043 s each on 32 vCPUs (AMD EPYC, Intel Xeon).", "the T-matrix, and the Boltzmann equation in phono3py, 3 runs: 197 to 255 s each on 16 vCPUs (AMD EPYC, Intel Xeon).", "the scattering's phase shifts, for any resonances, 3 runs: 79 to 80 s each on 16 vCPUs (AMD EPYC).", "HSE06 relaxation in VASP (72 atoms): 1,164 s on 32 vCPUs (AMD EPYC).", "HSE06 force constants in VASP, 3 runs (72 atoms): 1,291 to 1,993 s each on 32 vCPUs (AMD EPYC, Intel Xeon).", "PBEsol relaxation in VASP (72 atoms): 135 s on 16 vCPUs (AMD EPYC).", "PBEsol force constants in VASP (72 atoms): 745 s on 16 vCPUs (AMD EPYC)."]}